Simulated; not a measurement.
{"formula": "AcPaPt2Ge2", "space_group": "P-3m1", "property": "electric field gradients and quadrupole couplings", "method": {"name": "r²SCAN", "program": "dft", "known_error": "These runs use's own PAW data, which differ from the ground state's."}, "notes": ["The gradients are for atoms at rest. Vzz is the tensor's principal value of largest size. A coupling is the size of eQVzz/h, for the isotope's tabulated quadrupole moment Q (Stone, IAEA, INDC(NDS)-0833, 2021).", "Spin–orbit coupling is left out, which can move the gradients at and beside Pa and Pt. In our tests it moved some heavy elements' by next to nothing, and Bi's in Bi₂Se₃ by over half.", "We haven't compared a gradient at Ac and Pt with measurement, so the known error doesn't cover it.", "The remaining notes are on the crystal's structure and ground state.", "Few compounds of Pa have been made, so a missing competing phase is likelier than usual.", "DFT can miss strong correlation in the 5f bands of protactinium, so the real states at the Fermi level may be quite different."], "caution": "Some of these results are doubtful; see the notes after them.", "structure": {"cell": {"a": 4.393, "c": 7.983}, "sites": [["Ac", "1a", 0, 0, 0], ["Pa", "1b", 0, 0, 0.5], ["Pt", "2d", "1/3", "2/3", 0.2781], ["Ge", "2d", "1/3", "2/3", 0.7145]], "relaxed_in": "r²SCAN", "starting_structure": "a calculated one from the Alexandria database"}, "values": {"sites": {"Ac": {"Vzz_1e21_V_per_m2": -18.7, "asymmetry": 0.0}, "Pa": {"Vzz_1e21_V_per_m2": null}, "Pt": {"Vzz_1e21_V_per_m2": 38.1, "asymmetry": 0.0, "Vzz_axis": "along c"}, "Ge": {"Vzz_1e21_V_per_m2": 0.18, "asymmetry": 0.0, "isotope": "73Ge", "quadrupole_coupling_size_MHz": 0.838, "highest_NQR_line_MHz": 0.14}}}, "ground_state": {"method": "r²SCAN", "program": "dft", "energy_above_hull_meV_per_atom": 0, "magnetic_order": "none"}, "notes_on_the_results": {"notes": ["In 10²¹ V/m², Vzz comes out as +12.5 (asymmetry 0.00) at Pa. That isn't given as a value, since the f shell may be partly filled, and this calculation can't be relied on for which of its orbitals are filled.", "By Löwdin's projections in the DFT code, Pt's d orbitals hold 8.88 electrons, and dxy + dx²−y² − (dxz + dyz)/2 − dz² is −0.12, with z along the axis of Vzz. These counts move charge from anions to cations, so they compare only between sites with like neighbours, and to about 0.03 electron. A positive imbalance makes Vzz more positive, but uneven p orbitals, which aren't counted, often outweigh it.", "The gradient at Pt is what is left of large parts that cancel.", "At Ac and Ge, a coarser mesh of k-points may change the gradient by up to a quarter, or by 0.04 × 10²¹ V/m² where it is small.", "The remaining notes are on the crystal's structure and ground state.", "The ground state's bands, in r²SCAN, touch or overlap only slightly, and that functional can close a real gap.", "Spin–orbit coupling takes the ground state's density of states at the Fermi level from 0.13 to 0.19 per eV per atom."]}, "run_times": {"this_property": ["r²SCAN single point with electric field gradients (6 atoms, 3,600 k-points): 62 s on 4 vCPUs (Intel Xeon).", "r²SCAN single point with electric field gradients on a coarser k-mesh as a check (6 atoms, 1,800 k-points): 44 s on 4 vCPUs (Intel Xeon).", "r²SCAN single point (6 atoms, 847 k-points): 63 s on 4 vCPUs (Intel Xeon).", "Together these used 11 vCPU-minutes."]}}